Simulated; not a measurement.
{"title": "Selective deposition: MoCl₅ [molybdenum pentachloride] on a layer of the inhibitor aniline on bare Mo(110)", "layer": {"each_molecule_binds_by": "aniline → C₆H₆N* + ½ H₂", "molecules_in_the_full_cell": 4, "molecules_per_nm2": 2.6, "note": "The layer is taken as given here, whether or not it would form and last at a process's temperature."}, "notation": "A star marks what is bound to the surface, and an inhibitor's group is written as its formula in square brackets.", "series": [{"series": "Selective deposition: MoCl₅ [molybdenum pentachloride] on a layer of aniline on each surface", "what_changes": "the surface"}, {"series": "Selective deposition: each precursor on a layer of aniline on bare Mo(110)", "what_changes": "the precursor"}, {"series": "Selective deposition: MoCl₅ [molybdenum pentachloride] on a layer of each inhibitor on bare Mo(110)", "what_changes": "the inhibitor"}], "method": {"slab": "The slab was cut from the bulk crystal, with 4 atomic layers. The lowest 2 are held at the bulk's places. Its pattern was then repeated in a wider cell. Learned potentials proposed the layer's packing. For this record DFT relaxed all but the 44 held atoms of the slab's 140 (Mo₈₈C₂₄H₂₄N₄), in a periodic cell of 12.96 by 13.34 Å at 117° (1.54 nm²) that is 27.5 Å high. Those atoms and that height are the full layer's.", "dft": "Plane-wave PAW DFT, with a cutoff of 510 eV (around which the plane waves fade out), a 2×2 mesh of k-points shifted from Γ by 0.5 and 0.5 of a step, Gaussian smearing of 0.2 eV and a dipole correction. Each gas is one molecule in a box, at the same cutoff. Structures were converged on r²SCAN+rVV10's own forces, to 0.05 eV/Å, or at worst 0.1, unless a doubt says otherwise, by our optimiser, in which a learned potential only chooses the next point. Each energy is then a single point with a search for lower electronic states, magnetic ones included. The values in optB88-vdW and rev-vdW-DF2 are such single points on r²SCAN+rVV10's structures, and not those methods' own minima or saddles.", "search": "The structures were proposed by the potential PET-MAD (PET-MAD-S 1.6, learned from r²SCAN without spin), with D3(BJ) added. For binding, the whole precursor was dropped on the layer from up to 32 starts, and the lowest were briefly annealed with the layer. A reaction's own start counts as bound too, unless the potential's way in to it has a hump that would hinder it. A lower start behind such a hump is noted, or listed as a reaction if it binds by over 1.8 eV. Each search's energies count from the lowest, in DFT, of a few forms of the layer alone, among them any lower one that it had itself made. These reactions were searched, unless a note says otherwise: the sort that is fastest on the clean face and up to two others, at the roomiest places that the layer leaves, and the likeliest of a few sorts of attack on the inhibitor. For each, the precursor was lowered into the layer from up to 32 starts, held with its bonds half made, and annealed. The lowest structures were climbed to saddles, or scanned along those bonds. Where the top was low, the precursor was also drawn back out by stages, to look for a higher point on its way in. DFT then converged the best path's top and its products, but didn't follow the path between them. A saddle has a negative curvature in DFT along the reacting bonds, and may have soft unstable motions besides. Where none was reached, the top is a structure that springs held, without the springs' energy, which can lie above or below the true saddle. Where the way in has a top too, the values are for the one whose free energy at 500 K is estimated to be higher, and each rate takes whichever is higher by its own method and temperature. A second learned potential also annealed some of the best structures, and its structure is used where DFT found that clearly lower. A lower pose or path, or another reaction altogether, may exist.", "warnings": "The optimiser's points go through the program's interface for dynamics, which can warn of a trajectory's energy whenever the search jumps to an unrelated structure. A real change of electronic state at a given structure shows against its single point, and is then listed as a doubt.", "states": "All of these are r²SCAN+rVV10's, unless a key names another method. An atom's number is its place in the cell, and a bonded neighbour is any atom within about 1.3 times the sum of the covalent radii, which at a saddle can be a mere contact. Energies count from the surface before the step, with any arriving gas far away. Atoms' moments are Hirshfeld's. The dipole is the whole cell's, and is positive where its positive end is on top. The room above a site is the mean distance to the inhibitors' nearest heavy atom from points 1.5, 3 and 4.5 Å above it, each counted up to 6 Å. Positions are those of the precursor and the atoms that hold it, with the vacuum along +z.", "rates": "Rates are by transition-state theory, from each named method's energies on r²SCAN+rVV10's structures, with a value for each temperature. The spread is the range of the methods' logarithms. rev-vdW-DF2 and optB88-vdW are close kin, so their agreement shows little. Gases are ideal, with their translation, rigid rotation, symmetry number and spin. Vibrations from the clean face are r²SCAN+rVV10's harmonic ones for the same sort of state without the inhibitor, so they leave out any entropy that crowding takes. Estimated vibrations come from a rule of ours, which turns a gas's rigid motions into soft vibrations and is fitted to calculated ones, so their prefactors are only typical ones. On 919 calculated states, most of them outside that fit, it misses the free energy's thermal part by 12% on average (about 13-fold in a rate at 280 °C), and by far more with bulky ligands, so it's shifted to match a like calculated state where there is one. Every site is taken to cover 0.2 nm², to match the calculated one, to ignore its neighbours and to trap each molecule that strikes it while it's empty. Desorption follows from that by detailed balance. “At once” marks a constant over kT/h, about 10¹³ s⁻¹, where this theory fails and no spread is given. A reaction's rate is how fast an unreacted site is converted for good, if that were its only reaction. A product can fall back until its by-product leaves, or until a further step uses it up, which is assumed to take a second. Only the time that a site spends unreacted is counted, so a rate can exceed that step's. A reaction with no barrier, whose product lies below the bound molecule, is taken straight from the gas, with no wait as that molecule, so its rate is an upper limit. The rate includes the wait for a molecule, so it can't exceed the collisions, and methods that all reach that limit may still differ on the barrier. Tunnelling, other conformers and a weakly bound molecule's free gliding are left out, so the spread isn't the whole error. These are single steps on an ideal face, and not rates of growth."}, "known_errors": ["This method's transition states missed our check against measurements: r²SCAN+rVV10 put 18 of 19, mostly of small molecules on silicon and metals, lower against the gas than experiments do, and was off by 0.38 eV on average (76% of their mean size, or 3.7 decades in a rate at 250 °C), and rev-vdW-DF2 by 0.30 eV (59%). A second check judged r²SCAN+rVV10's mean errors by pass marks that we fixed beforehand. Its measurements are mostly of small molecules, and its desorptions mostly of weakly bound ones, near 200 K. The 55 free-energy barriers to desorption from metals were 22% off, mostly too high, which passes, but is no better than guessing one value for all (rev-vdW-DF2 was 30% off, mostly too low, and misses). Without Au and Ag r²SCAN+rVV10's error is 32%, which would miss. The 31 on bare oxides and graphite were 18% off, which passes (rev-vdW-DF2 was 29% off, and misses). The 20 prefactors of desorption were 1.5 decades off, mostly too high, which only just passes, but is no better than guessing one value for all. The 16 free-energy barriers to a first reaction on metals were 26% off, mostly too low, which misses (rev-vdW-DF2 was 26% off, mostly too low, and misses). The 14 free-energy barriers to a layer's decomposition on metals were 51% off, mostly too high, which misses, and is no better than guessing one value for all (rev-vdW-DF2 was 50% off, and misses). The worst was four times too high, in a perfect layer that left its fragments no free site, and 3 more layers gave no value. The 10 chances that a precursor reacts at a collision were 4.2 decades off, too high in 8, which misses, and is no better than guessing one value for all (rev-vdW-DF2 was 4.0 decades off, too high in 8, and misses). About half of those references are our estimates from the dose that saturates a face, whereas the calculation is for its best site. The 12 chances that H₂ or CH₄ reacts at a collision with a metal were 1.6 decades off, too high in 12, which passes (rev-vdW-DF2 was 1.0 decades off, too high in 10, and passes). The 43 full layers' densities were 27% off, which misses. On metals the outcome was right for 42 of 43 molecules that react on heating, and 18 of 27 that leave whole, which misses. Another 5 of its slowest cases hadn't ended. No rate was checked for a precursor of Mo, Ru or Hf, on a native oxide, or for any precursor on a layer.", "The layer is one packing in a small periodic cell, on an ideal slab, and a missing molecule repeats in every cell. A real layer has a range of gaps, and boundaries and dirt, and can spread aside to make room. A co-reactant can also change it, as by hydrolysing a silane's remaining ligands. So these numbers don't say whether a real film grows. No barrier in a layer has been checked against a measurement.", "Forty cases on layers were searched again, from another seed and with twice the effort. In r²SCAN+rVV10, 76 bound states moved by 0.06 eV on average (5% of the binding), and three were lower by 0.2 to 0.9 eV. 126 reactions' tops moved by 0.15 eV (13% of their mean distance from the gas's level): 12 were lower by 0.2 to 1.3 eV, and 14 higher by 0.2 to 1.0. So the fastest rate at 250 °C moved over a hundredfold on 17 of 75 faces. Both searches share their potentials and their rules for sites, and can miss the same path.", "Outside the rates, energies are electronic ones, extrapolated to no smearing, with no zero-point, thermal or entropy terms and no spin–orbit coupling. They hold for this slab and coverage, and the slab's size wasn't varied for this case.", "These are calculated steps on ideal slabs, and no forecast of whether or where a film grows, even where the methods agree. A rule that we built on such steps called 22 of 50 published cases of selective deposition rightly (44%), where always saying “no selectivity” gets 25."], "on_the_full_layer": {"the_layer_alone": {"room_above_the_roomiest_site_Å": 2.8, "work_function_eV": 3.11, "dipole_e_Å": 1.47}, "binding": {"doubts": ["Some of these results are doubtful; see the notes after them."], "value": {"quantity": "adsorption energy of the whole precursor, which is negative where it binds", "eV": {"r²SCAN+rVV10": -2.32, "optB88-vdW": -2.09, "rev-vdW-DF2": -1.84}, "agreement": "The slab's 3 methods with dispersion agree on the sign, and span 0.48 eV, or 21% of r²SCAN+rVV10's value."}, "held_by": "the charge that it has traded with the surface, with hydrogen bonding of its Cl to an inhibitor's H", "shortest_distances_Å": {"its Cl to an inhibitor's H": 2.27}, "height_of_its_Mo_above_the_undisturbed_layer's_highest_heavy_atom_Å": 3.3, "bader_charge_of_the_bound_molecule_e": -0.88, "notes_on_the_results": {"doubts": ["The bound precursor is partly or wholly an ion, with no bond to the face or the layer. Such ions repel, so this binding holds only for about one to a cell, and doesn't show that they would fill the sites. No hybrid checked that transfer of charge, which semilocal functionals tend to overstate."]}}, "reactions": [{"sort": "scission of its Mo–Cl bond", "equation": "MoCl₅ → MoCl₄* + Cl*"}, {"sort": "an attack at the inhibitor's own N–H", "equation": "[C₆H₅N]H* + MoCl₅ → [C₆H₅N]MoCl₄* + HCl", "outcome": "DFT converged a saddle, which in the learned potential leads from the whole precursor to the products. On the way in between the inhibitors, the potential found no hump that lay above both its own top of the reaction and a level 1.1 eV under the gas.", "values": [{"quantity": "energy of the saddle, from the layer and the gas apart", "eV": {"r²SCAN+rVV10": -0.56, "optB88-vdW": -0.61, "rev-vdW-DF2": -0.34}, "agreement": "The slab's 3 methods with dispersion agree on the sign, and span 0.27 eV, or 48% of r²SCAN+rVV10's value."}, {"quantity": "barrier, from the bound precursor to the saddle", "eV": {"r²SCAN+rVV10": 1.76, "optB88-vdW": 1.49, "rev-vdW-DF2": 1.5}, "agreement": "The slab's 3 methods with dispersion span 0.27 eV, or 15% of r²SCAN+rVV10's value."}, {"quantity": "reaction energy with all the products on the surface, from the layer and the gas apart", "eV": {"r²SCAN+rVV10": -1.33, "optB88-vdW": -1.38, "rev-vdW-DF2": -1.11}, "agreement": "The slab's 3 methods with dispersion agree on the sign, and span 0.27 eV, or 20% of r²SCAN+rVV10's value."}, {"quantity": "reaction energy with its last product in the gas, from the layer and the gas apart", "eV": {"r²SCAN+rVV10": -0.73, "optB88-vdW": -0.74, "rev-vdW-DF2": -0.54}, "agreement": "The slab's 3 methods with dispersion agree on the sign, and span 0.20 eV, or 27% of r²SCAN+rVV10's value."}], "states": [{"state": "the reaction's top", "energy_eV": -0.56, "lengths_Å": {"H109–Cl142": 1.43, "Mo141–N102": 1.88, "N102–H109": 1.53, "Mo141–Cl142": 3.78}, "height_of_its_Mo_above_the_undisturbed_layer's_highest_heavy_atom_Å": 2.7, "bonded_neighbours_Å": {"N102": "C103 1.35, Mo141 1.88", "H109": "Cl142 1.43", "Mo141": "N102 1.88, Cl146 2.26, Cl145 2.29, Cl143 2.36, Cl144 2.43", "Cl142": "H109 1.43"}, "bader_charges_e": {"N102": -1.24, "H109": 0.41, "Mo141": 2.0, "Cl142": -0.53}, "moments_muB": {"cell": 1.39, "N102": -0.06, "H109": 0.0, "Mo141": 1.17, "Cl142": 0.0}, "work_function_eV": 5.36, "dipole_e_Å": -0.44}, {"state": "the products on the surface", "energy_eV": -1.33, "lengths_Å": {"H109–Cl142": 1.33, "Mo141–N102": 1.76, "N102–H109": 4.04, "Mo141–Cl142": 4.68}, "height_of_its_Mo_above_the_undisturbed_layer's_highest_heavy_atom_Å": 2.3, "bonded_neighbours_Å": {"N102": "C103 1.38, Mo141 1.76", "H109": "Cl142 1.33", "Mo141": "N102 1.76, Cl145 2.32, Cl143 2.33, Cl146 2.39, Cl144 2.40", "Cl142": "H109 1.33"}, "bader_charges_e": {"N102": -1.14, "H109": 0.38, "Mo141": 2.04, "Cl142": -0.43}, "moments_muB": {"cell": 1.1, "N102": -0.07, "H109": 0.0, "Mo141": 0.9, "Cl142": 0.0}, "work_function_eV": 5.12, "dipole_e_Å": -0.24}, {"state": "the surface without what leaves", "energy_eV": -0.73, "lengths_Å": {"Mo141–N102": 1.77}, "height_of_its_Mo_above_the_undisturbed_layer's_highest_heavy_atom_Å": 2.2, "bonded_neighbours_Å": {"N102": "C103 1.40, Mo141 1.77", "Mo141": "N102 1.77, Cl145 2.30, Cl146 2.31, Cl144 2.36, Cl143 2.44"}, "bader_charges_e": {"N102": -1.11, "Mo141": 2.04}, "moments_muB": {"cell": 1.07, "N102": -0.07, "Mo141": 0.88}, "work_function_eV": 5.01, "dipole_e_Å": -0.15}], "positions_Å": {"the reaction's top": "N102 7.41 5.24 15.99; C103 7.09 4.21 15.18; H109 8.85 5.14 16.48; Mo141 6.55 5.77 17.59; Cl142 10.18 4.94 16.96; Cl143 6.46 3.50 18.23; Cl144 6.49 8.13 17.04; Cl145 4.29 5.88 17.92; Cl146 7.93 6.29 19.30"}}], "note_on_the_rates": "They have each molecule wait as the bound ion, whose coverage isn't known. For the gas meeting an empty site, which is an upper limit, the fastest has a log10 rate of 3.3 per site per second at 250 °C in r²SCAN+rVV10.", "rates": {"celsius": [250, 400, 550], "gas_pressure_Pa": 10, "log10_collisions_with_a_site_per_second": [4.1, 4.1, 4.0], "the_whole_molecule": {"vibrations": "estimated", "entropy_of_adsorption_J_per_mol_K_at_400_C_and_1_bar": -172, "desorption": {"log10_prefactor_per_second_at_400_C": 16.8, "arrhenius_activation_energy_eV_at_400_C": {"r²SCAN+rVV10": 2.18, "rev-vdW-DF2": 1.7, "optB88-vdW": 1.95}, "log10_rate_constant_per_second": {"r²SCAN+rVV10": [-4.1, 0.6, 3.5], "rev-vdW-DF2": [0.5, 4.1, 6.4], "optB88-vdW": [-2.0, 2.3, 4.9], "spread": [4.6, 3.5, 2.9]}}, "log10_share_of_sites_taken_if_it_did_not_react": {"r²SCAN+rVV10": [0.0, 0.0, -0.1], "rev-vdW-DF2": [0.0, -0.3, -2.4], "optB88-vdW": [0.0, 0.0, -0.9], "spread": [0.0, 0.3, 2.3]}}, "reactions": [{"equation": "MoCl₅ → MoCl₄* + Cl*"}, {"equation": "[C₆H₅N]H* + MoCl₅ → [C₆H₅N]MoCl₄* + HCl, where the inhibitor's group is in square brackets", "vibrations": "estimated", "over_its_transition_state_from_the_bound_molecule": {"log10_prefactor_per_second_at_400_C": 12.0, "arrhenius_activation_energy_eV_at_400_C": {"r²SCAN+rVV10": 1.76, "rev-vdW-DF2": 1.5, "optB88-vdW": 1.49}, "log10_rate_constant_per_second": {"r²SCAN+rVV10": [-5.0, -1.2, 1.2], "rev-vdW-DF2": [-2.4, 0.8, 2.8], "optB88-vdW": [-2.3, 0.9, 2.9], "spread": [2.7, 2.1, 1.7]}}, "log10_reverse_rate_constant_per_second": {"r²SCAN+rVV10": [5.3, 7.1, 8.2], "rev-vdW-DF2": [5.4, 7.1, 8.2], "optB88-vdW": [5.3, 7.1, 8.2], "spread": [0.1, 0.0, 0.0]}, "desorption_of_its_by_product": {"log10_prefactor_per_second_at_400_C": 15.5, "arrhenius_activation_energy_eV_at_400_C": {"r²SCAN+rVV10": 0.45, "rev-vdW-DF2": 0.42, "optB88-vdW": 0.48}, "log10_rate_constant_per_second": {"r²SCAN+rVV10": [11.1, 12.1, 12.7], "rev-vdW-DF2": [11.4, 12.3, 12.9], "optB88-vdW": [10.8, 11.8, 12.5], "spread": [0.6, 0.5, 0.4]}}, "log10_chance_that_a_colliding_molecule_reacts_before_it_leaves": {"r²SCAN+rVV10": [-0.9, -1.8, -2.3], "rev-vdW-DF2": [-2.9, -3.4, -3.6], "optB88-vdW": [-0.5, -1.4, -2.0], "spread": [2.4, 2.0, 1.6]}, "log10_rate_per_site_per_second_if_it_were_the_only_reaction": {"r²SCAN+rVV10": [-5.0, -1.2, 1.1], "rev-vdW-DF2": [-2.4, 0.5, 0.4], "optB88-vdW": [-2.3, 0.9, 2.0], "spread": [2.7, 2.1, 1.6]}}]}}, "on_the_layer_with_one_molecule_missing": {"the_layer_alone": {"room_above_the_roomiest_site_Å": 3.7, "work_function_eV": 3.27, "dipole_e_Å": 1.34}, "binding": {"value": {"quantity": "adsorption energy of the whole precursor, which is negative where it binds", "eV": {"r²SCAN+rVV10": -6.45, "optB88-vdW": -5.85, "rev-vdW-DF2": -5.9}, "agreement": "The slab's 3 methods with dispersion agree on the sign, and span 0.60 eV, or 9% of r²SCAN+rVV10's value."}, "held_by": "bonding of its Mo to the face's Mo and bonding of its Cl to the face's Mo", "shortest_distances_Å": {"its Cl to the face's Mo": 2.48, "its Mo to the face's Mo": 2.53}, "height_of_its_Mo_above_the_undisturbed_layer's_highest_heavy_atom_Å": -0.2, "bader_charge_of_the_bound_molecule_e": -2.05}, "reactions": [{"sort": "scission of its Mo–Cl bond", "equation": "MoCl₅ → MoCl₄* + Cl*", "outcome": "No barrier to the change of bonds was calculated, since in the learned potential this path's top lay over 0.4 eV under the gas, and the precursor didn't stay whole at its start.", "values": [{"quantity": "reaction energy with all the products on the surface, from the layer and the gas apart", "eV": {"r²SCAN+rVV10": -6.49, "optB88-vdW": -5.77, "rev-vdW-DF2": -5.87}, "agreement": "The slab's 3 methods with dispersion agree on the sign, and span 0.72 eV, or 11% of r²SCAN+rVV10's value."}], "states": [{"state": "the products on the surface", "energy_eV": -6.49, "lengths_Å": {"Mo128–Cl129": 3.73, "Mo128–Mo82": 2.48, "Cl129–Mo83": 2.55}, "height_of_its_Mo_above_the_undisturbed_layer's_highest_heavy_atom_Å": -0.2, "bonded_neighbours_Å": {"Mo82": "11 Mo at 2.48 to 3.14, Cl131 2.57", "Mo83": "N102 2.30, Cl129 2.55, 10 Mo at 2.62 to 3.24", "Mo128": "Cl130 2.37, Cl132 2.40, Cl133 2.45, Cl131 2.60, Mo82 2.48, Mo77 2.53, Mo81 3.03", "Cl129": "Mo78 2.45, Mo83 2.55, Mo79 2.59"}, "bader_charges_e": {"Mo82": 0.19, "Mo83": 0.41, "Mo128": 0.94, "Cl129": -0.63}, "work_function_eV": 3.98, "dipole_e_Å": 0.72}], "positions_Å": {"the products on the surface": "Mo72 1.57 10.81 12.64; Mo76 -0.66 13.03 12.76; Mo77 -1.16 10.19 12.62; Mo78 -1.51 7.61 12.60; Mo79 -1.86 4.84 12.75; Mo81 -3.40 12.39 12.67; Mo82 -3.87 9.69 12.65; Mo83 -4.27 6.96 12.75; Mo87 -6.48 9.18 12.60; Mo128 -2.60 10.29 14.70; Cl129 -2.53 6.56 14.56; Cl130 -2.11 9.00 16.62; Cl131 -5.04 9.41 14.92; Cl132 -2.93 12.61 15.20; Cl133 -0.30 11.12 14.73"}}], "not_searched": ["No further reaction was searched, since in the learned potential the precursor reacts freely with the face itself."], "note_on_the_rates": "The bound precursor hardly leaves at these temperatures, so its metal is taken up however slowly it then reacts.", "rates": {"celsius": [250, 400, 550], "gas_pressure_Pa": 10, "log10_collisions_with_a_site_per_second": [4.1, 4.1, 4.0], "the_whole_molecule": {"vibrations": "estimated", "entropy_of_adsorption_J_per_mol_K_at_400_C_and_1_bar": -195, "desorption": {"log10_prefactor_per_second_at_400_C": 18.1, "arrhenius_activation_energy_eV_at_400_C": {"r²SCAN+rVV10": 6.32, "rev-vdW-DF2": 5.76, "optB88-vdW": 5.71}, "log10_rate_constant_per_second": {"r²SCAN+rVV10": [-42.8, -29.2, -20.6], "rev-vdW-DF2": [-37.5, -25.1, -17.2], "optB88-vdW": [-37.0, -24.7, -16.9], "spread": [5.8, 4.5, 3.7]}}, "log10_share_of_sites_taken_if_it_did_not_react": {"r²SCAN+rVV10": [0.0, 0.0, 0.0], "rev-vdW-DF2": [0.0, 0.0, 0.0], "optB88-vdW": [0.0, 0.0, 0.0], "spread": [0.0, 0.0, 0.0]}}, "reactions": [{"equation": "MoCl₅ → MoCl₄* + Cl*", "note": "No barrier was found on the path to its product, so its rate is an upper limit.", "vibrations": "from the clean face and estimated", "log10_chance_that_a_colliding_molecule_reacts_before_it_leaves": {"r²SCAN+rVV10": [0.0, 0.0, 0.0], "rev-vdW-DF2": [0.0, 0.0, 0.0], "optB88-vdW": [0.0, 0.0, 0.0], "spread": [0.0, 0.0, 0.0]}, "log10_rate_per_site_per_second": {"r²SCAN+rVV10": [4.1, 4.1, 4.0], "rev-vdW-DF2": [4.1, 4.1, 4.0], "optB88-vdW": [4.1, 4.1, 4.0], "spread": [0.0, 0.0, 0.0]}}]}}, "run_times": ["annealing of the layer with the learned potential PET-MAD and D3(BJ), 2 runs (127 to 140 atoms): 355 to 423 s each on 16 vCPUs (AMD EPYC).", "search for the precursor's poses on the layer with the learned potential PET-MAD and D3(BJ), 2 runs (133 to 146 atoms): 621 to 1,044 s each on 16 vCPUs (AMD EPYC).", "search for the precursor's reaction in the layer with the learned potential PET-MAD and D3(BJ), 3 runs (133 to 146 atoms): 2,240 to 2,939 s each on 16 vCPUs (AMD EPYC).", "r²SCAN+rVV10 relaxation of a molecule in the DFT code, with the learned potential PET-MAD choosing the steps, 2 runs (2 to 6 atoms): 12 to 102 s each on 8 vCPUs (AMD EPYC).", "r²SCAN+rVV10 single point of a molecule in the DFT code, with a search for lower electronic states, 2 runs (2 to 6 atoms): 12 to 49 s each on 8 vCPUs (AMD EPYC).", "r²SCAN+rVV10 relaxation, with the learned potential PET-MAD choosing the steps, 10 runs (133 to 146 atoms): 594 to 3,163 s each on 32 vCPUs (AMD EPYC, Intel Xeon).", "anneals by molecular dynamics, and relaxations with a learned potential, and not DFT, 5 runs (133 to 146 atoms): 49 to 259 s each on one shared H100.", "r²SCAN+rVV10 single point, with a search for lower electronic states, 9 runs (133 to 146 atoms): 379 to 564 s each on 32 vCPUs (AMD EPYC, Intel Xeon).", "r²SCAN+rVV10 relaxation, with the learned potential PET-MAD choosing the steps, 4 runs (127 to 140 atoms): 79 to 708 s each on 16 vCPUs (AMD EPYC, Intel Xeon).", "r²SCAN+rVV10 single point, with a search for lower electronic states, 2 runs (127 to 140 atoms): 1,104 to 1,453 s each on 16 vCPUs (AMD EPYC).", "r²SCAN+rVV10 search for a saddle in the DFT code, with the learned potential PET-MAD choosing the steps, 3 runs (146 atoms): 953 to 5,230 s each on 32 vCPUs (AMD EPYC, Intel Xeon).", "r²SCAN+rVV10 held relaxation, with the learned potential PET-MAD choosing the steps (146 atoms): 948 s on 32 vCPUs (Intel Xeon).", "rev-vdW-DF2 single point, with a search for lower electronic states, 3 runs (127 to 140 atoms): 531 to 763 s each on 16 vCPUs (AMD EPYC).", "optB88-vdW single point, with a search for lower electronic states, 3 runs (127 to 140 atoms): 498 to 685 s each on 16 vCPUs (AMD EPYC, Intel Xeon).", "rev-vdW-DF2 single point of a molecule in the DFT code, with a search for lower electronic states, 2 runs (2 to 6 atoms): 10 to 35 s each on 8 vCPUs (AMD EPYC).", "optB88-vdW single point of a molecule in the DFT code, with a search for lower electronic states, 2 runs (2 to 6 atoms): 10 to 52 s each on 8 vCPUs (AMD EPYC).", "rev-vdW-DF2 single point, with a search for lower electronic states, 8 runs (133 to 146 atoms): 235 to 392 s each on 32 vCPUs (AMD EPYC, Intel Xeon).", "optB88-vdW single point, with a search for lower electronic states, 8 runs (133 to 146 atoms): 219 to 652 s each on 32 vCPUs (AMD EPYC, Intel Xeon)."]}